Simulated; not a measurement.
{"formula": "Rb2NaNbTe4", "space_group": "I-42m", "property": "refractive index and optical absorption", "method": {"name": "r²SCAN+rVV10 by independent particles, moved to HSE06's gap, without excitons, local fields, phonons or spin–orbit coupling", "program": "dft", "known_error": "In our tests on 54 crystals with direct gaps over 1.2 eV, it missed the refractive index measured below the gap by 3% on average, while Abbe numbers were about a quarter too high, and absorption near the edge was often only half the measured."}, "notes": ["If p, d or f levels of Te form a band edge, spin–orbit coupling mixes them, which can shrink the spread between polarisations.", "The onsets share the error of HSE06's gap. In our tests on 150 semiconductors to which it gave 1 to 4 eV, HSE06 missed the measured gap by 0.3 eV on average, and was up to about 1 eV too narrow in ionic ones.", "Coordinates of k are in the reciprocal axes of the conventional cell.", "The remaining notes are on the crystal's structure and ground state.", "Without spin–orbit coupling, a narrow gap in r²SCAN+rVV10 of a compound of Sb, Te, Hg or Tl can be too wide as well as too narrow.", "With spin–orbit coupling a gap in r²SCAN+rVV10 is usually too narrow, so it needn't be nearer the real one than the gap without."], "caution": "Some of these results are doubtful; see the notes after them.", "structure": {"cell": {"a": 8.818, "c": 7.726}, "sites": [["Rb", "4c", 0, 0.5, 0], ["Na", "2a", 0, 0, 0], ["Nb", "2b", 0, 0, 0.5], ["Te", "8i", 0.1702, 0.1702, 0.2985]], "relaxed_in": "r²SCAN+rVV10", "starting_structure": "a calculated one from the Alexandria database"}, "values": {"refractive_index_at_long_wavelengths": 2.54, "electronic_permittivity": 6.46, "refractive_index_at_589_nm": 3.11, "refractive_index_at_589_nm_by_polarisation": {"across c": 3.09, "along c": 3.15}, "birefringence_at_long_wavelengths": 0.018, "birefringence_at_589_nm": 0.064, "abbe_number": null, "onset_of_direct_absorption_at_1_per_μm_eV": 1.58, "onset_above_band_gap_eV": 0.02, "onset_of_direct_absorption_at_10_per_μm_eV": 2.03, "direct_absorption_at_589_nm_per_μm": 13, "efficiency_of_an_ideal_solar_cell_0.5_μm_thick_by_direct_absorption_percent": 30.1}, "ground_state": {"method": "r²SCAN+rVV10", "program": "dft", "energy_above_hull_meV_per_atom": 35, "magnetic_order": "none"}, "notes_on_the_results": {"notes": ["Every transition is moved up by 0.41 eV, which makes the least direct gap 1.56 eV, as in HSE06. That is also its band gap.", "The transition across r²SCAN+rVV10's least direct gap, at the zone-boundary point k = (1, 0, 0), is allowed: its Kane energy 2|p|²/m is 1.20 eV, as a mean over polarisations (1.8 across c and 0.00 along c). That is summed over the 2 transitions within about 0.03 eV of the lowest.", "Some polarisation reaches 1 per μm at 1.57 eV, and at 1.83 eV all of them do, a spread of 0.26 eV. By axis, it is first reached at 1.57 eV across c and 1.83 eV along c.", "Up to 9 eV, the mean ε₂, smoothed by 0.1 eV, has 5 peaks, of which the lowest in energy and the most prominent are 5.3 at 2.8 eV, 7.7 at 3.3 eV, 9.9 at 4.1 eV and 5.3 at 6.8 eV.", "Light of 589 nm lies above the direct gap, so the index there is the real part of a complex one, which we haven't tested and which can change fast with the wavelength. The mean index doesn't rise from 656 nm to 486, where it is 3.08 and 2.85, so it has no Abbe number.", "Sunlight (AM1.5G) offers 26.7 mA/cm² above the band gap of 1.56 eV, of which a film 500 nm thick on a mirror, with no reflection at its front, absorbs 25.9. With only the radiative loss of a perfect absorber with that gap, a film's efficiency would be 30.1%.", "Spin–orbit coupling, which is left out, narrows the least direct gap by 0.15 eV, and may move the onsets by as much."]}, "run_times": {"this_property": ["HSE06 single point with band energies (8 atoms, 45 k-points, bands at 3 k-points): 24 s on 16 vCPUs (Intel Xeon).", "r²SCAN+rVV10 single point with independent-particle optics (8 atoms, 4×4×4 k-mesh, 108 bands, k·p interpolation between the k-points): 83 s on 4 vCPUs (Intel Xeon).", "r²SCAN+rVV10 single point with independent-particle optics (8 atoms, 4×4×4 k-mesh, 1 k-point for the optics, 20 empty bands): 29 s on 4 vCPUs (Intel Xeon).", "Together these used 14 vCPU-minutes."]}}